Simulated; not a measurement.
{"film": "amorphous In–Si–Zn oxide (In:Si:Zn = 3:1:2)", "defect": "one added H", "series": "Added H atoms in amorphous In–Si–Zn oxide (In:Si:Zn = 3:1:2), from site to site", "method": "Plane-wave PAW DFT in our DFT code, at the one k-point (¼, ¼, ¼) and at the film's own fixed lattice. r²SCAN found the structures, with the middle of a smooth cutoff at 330 eV in the searches and then at 540 eV. HSE06, DD-PBE0 and HISS are single points at those structures, at 510 eV. DD-PBE0 has 1/ε∞ = 0.282 of exact exchange, by the film's calculated ε∞, and HISS is a double range-separated hybrid. An even number of electrons was relaxed without spin, and then tested for a lower magnetic state in r²SCAN, but in the hybrids only at saddles with a narrow gap. \"HSE06, relaxed\" is no single point, but has each structure converged again in HSE06. At each charge DFT relaxed starting structures about the site, and for a full shell that stayed there a learned potential proposed more. The lowest form at the site was taken, which needn't be the lowest in the cell. Where hops were searched, it then settled, step by step, into any lower minimum that it reaches with its electrons kept, either over less than 0.2 eV or, if that minimum is no hop away, by a way no higher than its lowest hop. Values are for the settled form unless they say otherwise. H was searched throughout one sphere, of radius 3.5 Å about an O, so its forms lie at different places. At +1 it's a hydroxyl. At −1 it was searched as H⁻ on metal, and separately as a hydroxyl beside two electrons that metals trap within 4.2 Å of the H, and a level takes the lower of those in each method unless it says otherwise. That second search mostly began by drawing two metals together as the O between them made way, or by making room for a lone pair on any Sn, Sb or Ge. It had no learned potential, hops or settling, so how fast its form arises is unknown, and charge 0 wasn't started from it. A formation energy has the Fermi level at the conduction edge, counts O from ½O₂ and H from ½H₂ at rest, and has Kumagai and Oba's correction for a charge's images. A level (q/q′) is the Fermi level at which those charges tie. Levels are counted from the same method's conduction edge in the perfect cell, with its atoms at rest, so a negative one is in the gap and a positive one in the band. That edge is at Γ, from a 2×2×2 mesh. Electrons that spread over more than a quarter of the atoms are the band's, and give no value. Atoms' shares and charges, lengths and harmonic wavenumbers are r²SCAN's. A free energy adds the ideal gas and three modes for each atom that comes or goes, and no other change in the film's vibrations or edges. To see whether the glass itself had relaxed, each full shell's form was undone, with any missing O put back in the best of up to 25 holes. A form one hop away wasn't, and may include such a gain. It's the end of one of the lowest few hops, and others may end lower. A metal counts as bonded to O and to H within 2.65 and 2.45 Å for In, 2.15 and 1.95 Å for Si and 2.5 and 2.25 Å for Zn. A bond to O is broken or made if it passes that by 0.15 Å on both sides. Coordinates are in Å from the O, the vacant site, the H or the middle of two H.", "film's_making": "The film is modelled by 6 cubic and periodic cells of 145 atoms, with no surface and no hydrogen of their own. They're fully oxidised (In at +3, Si at +4, Zn at +2), so no cation dopes them, and they have no carriers. A learned potential cooled each from a melt, at 30 K/ps from 1,900 to 700 K, at no pressure. Its cations began mixed at random, and cells so small can't show whether they would separate. r²SCAN relaxed the cells to zero pressure, though a cube keeps a shear stress, mostly of 1 to 2 GPa, and aged them: it put a vacancy (neutral, and +2) or a proton at each O, or a hydride beside each metal atom, relaxed, undid that and relaxed again, and kept forms that were over 0.04 eV lower with no O–O or metal–metal bond. A wider search can still find lower ones. A sputtered or ALD film isn't made so, and its structure may differ.", "known_errors": "A random sample of defects was repeated, across some tens of amorphous oxides of In or Sn with various other cations. At the same structures, 34 r²SCAN levels differed in VASP by 0.03 eV, and 70 formation energies by 0.05 (root mean squares; 2 and 4% of the gap). From each method's conduction edge, 136 levels lay on average 0.53 eV higher in r²SCAN than in the RPA with G₀W₀'s edge, and 0.38 higher in HSE06 (20 and 14% of G₀W₀'s gap). DD-PBE0's and HISS's differed from the RPA's by 2 and 4% of it (root mean squares), though their gaps are 19 and 23% wider. None of those was a one-electron level, or that of a hydroxyl's own search. At 16 sites in ten oxides with other cations than In, Ga and Zn, about 50% more starts were added to r²SCAN's search for a hydroxyl at −1. Fourteen kept their energy within 0.05 eV. One came out 0.09 eV higher, and one 0.74 lower, which lowers its level by about a third of r²SCAN's gap. The following tests are of the same methods in amorphous In–Ga–Zn oxides. At 34 sites r²SCAN's search was repeated with twice the effort and another seed. Of their 60 forms, 49 kept their energy within 0.05 eV. Seven came out lower, by up to 0.4 eV (about 30% of r²SCAN's gap), and four higher, by up to 0.75. Forms in five compositions were relaxed again in cells eight times as large, in r²SCAN at the lower cutoff and with no new search. Some bare vacancies then gave their electrons to the band, and fell by 0.4 to 1.5 eV (30% of r²SCAN's gap or more), so the small cell can hold forms that a film wouldn't. They were all three neutral ones whose filled level lay within 0.3 eV of the conduction edge, three of 13 from there to 0.7, and seven of nine at +1 within 0.6, but none of 13 deeper forms. With electrons kept at the defect, 39 levels moved by 0.05 eV (root mean square; 4% of that gap), and 81 formation energies by 0.06, but 20 others, in which more than five atoms move over 0.5 Å, by 0.18 (15%). Those tests were made before the hydroxyl was searched at −1. With about twice the starts its energy stayed within 0.05 eV at 17 of 24 sites, fell at six, by up to 0.3 eV (about 25% of r²SCAN's gap), and rose at one, by 0.4. A site then also starts from the whole cell's other minima, which lowered about one in eight, by a median of 0.3 eV and up to 1.2. Others may be missed by as much. In cells eight times as large, 20 forms with two electrons trapped beside one H were relaxed again too. Five of the nine whose filled level lay over r²SCAN's conduction edge or within 0.3 eV of it gave them to the band, but none of 11 deeper ones. With their electrons kept, their levels moved by 0.05 eV (root mean square; 3% of r²SCAN's gap). With the hydroxyl, 13 r²SCAN levels differed in VASP by 0.02 eV (2% of the gap), and 11 lay on average 0.57 eV over the RPA's, HSE06's 0.36 over, DD-PBE0's 0.04 under and HISS's 0.06 over (19, 12, 1 and 2% of G₀W₀'s gap). The correction for images puts its whole charge at the H, which by a model of two point charges lowers its level by about 0.02 eV.", "lab_check": "Nothing that this method gives for defects in this film has been checked against measurements. Against six measured amorphous oxides with Sn or Mg, HSE06's gaps were on average 31% too narrow, and HISS's and DD-PBE0's 12 and 15% off (root mean squares). What follows is of the same method in oxides of In, Ga and Zn alone. We found no measured thermodynamic level or formation energy of this defect in an amorphous film, so those and their trends with composition are unchecked. r²SCAN and HSE06 make H a shallow donor in crystalline ZnO, In₂O₃ and β-Ga₂O₃, as H or muonium is observed to be, while DD-PBE0 and HISS put its (+1/−1) level 0.3 eV under β-Ga₂O₃'s conduction edge. In dense amorphous InGaZnO₄ each method makes the lowest H⁺ stabler than the lowest H⁻ up to the conduction edge, in all eight cells, and in HSE06 no neutral atom was stable at any of 58 sites, as measured carriers and muons imply. A hydroxyl beside two trapped electrons, which was searched after that check, is stabler than the cell's lowest H⁺ at the edge in one of them in DD-PBE0 and HISS, and in none in r²SCAN or HSE06. With no bar set, H⁻'s filled level there (at the 50 or so sites where it stood out from the valence band) was on average 27% shallower in HSE06 than a measured state that grows with H but may be OH's, and 3 to 6% deeper in HISS and DD-PBE0. Five of hydrogen's harmonic wavenumbers in crystalline ZnO and In₂O₃ were 5.3% from measured ones in r²SCAN (root mean square, with the stretches' anharmonicity taken out), which just misses our bar of 5%. HSE06's gap of amorphous InGaZnO₄ is 21% under measured ones, and DD-PBE0's and HISS's are 8 to 9% over.", "cell": {"atoms": "In30 Si10 Zn20 O85", "side_Å": 12.18, "film's_density_g/cm³": 5.81}, "site": "cell 6, site 124, an O that was chosen at random, apart from its cell's others", "cell's_gap_eV": {"r²SCAN": 1.38, "HSE06": 2.5, "DD-PBE0": 3.51, "HISS": 3.37, "HSE06, relaxed": 2.57}, "calculated_static_permittivity_in_the_correction": 13.3, "charges": [{"charge": "+1", "starting_structures": "54, of which 20 went to another place or bonding", "hydrogen_is": "a hydroxyl", "hydrogen": [{"nearest_O_Å": 0.973, "next_O_Å": 2.04, "between_those_O_Å": 2.91, "nearest_O's_metals": "In at 2.18 Å (6 O), In at 2.23 Å (6 O), In at 2.34 Å (6 O)", "Bader_charge_e": 0.58}], "from_the_chosen_site_Å": 3.49, "film's_change": {"furthest_move": "O by 0.46 Å", "bonds_made": "1 In–O"}, "atoms_within_3.5_Å_xyz": "H 0.00 0.00 0.00; O -0.02 -0.82 -0.52; O -0.09 0.87 1.84; Zn -1.95 0.48 1.39; Zn 1.43 1.84 0.98; In 2.17 -1.26 -0.68; O 2.58 0.60 0.10; Zn 0.68 -0.98 2.39; In -0.49 -0.65 -2.64; O 0.26 1.39 -2.44; O -1.23 -1.55 2.06; In -1.66 -2.36 0.13; O 0.35 2.94 -0.27; Si -0.36 2.67 -1.69; O -3.08 -0.75 0.23; O 2.08 -2.07 1.37", "H's_wavenumbers_cm⁻¹": [3584, 914, 720], "formation_energy_eV": {"r²SCAN": -0.52, "HSE06": -0.34, "DD-PBE0": 0.08, "HISS": -0.02, "HSE06, relaxed": -0.29}, "of_which_the_images'_correction_in_r²SCAN_eV": 0.12}, {"charge": "0", "searched_without": "any start from the hydroxyl beside trapped electrons, which with one electron may be a form too, and the lowest", "starting_structures": "2, of which 1 trapped their charge elsewhere in the film and 1 gave electrons to the conduction band", "no_form": "r²SCAN found none here, and the hybrids weren't tried."}, {"charge": "−1", "searched_as": "H⁻ on metal", "starting_structures": "45, of which 7 went to another place or bonding and 7 gave electrons to the conduction band", "hydrogen_is": "H on metal", "hydrogen": [{"nearest_O_Å": 2.666, "its_metals": "In at 1.79 Å (4 O), In at 2.35 Å (5 O)", "Bader_charge_e": -0.41}], "from_the_chosen_site_Å": 2.66, "film's_change": {"furthest_move": "O by 1.15 Å", "move_over_0.5_Å": "1 O", "bonds_made": "1 In–O"}, "atoms_within_3.5_Å_xyz": "H 0.00 0.00 0.00; In 0.47 -1.58 0.71; In 1.70 0.78 -1.43; O 0.42 -0.33 -2.61; O 2.57 0.63 0.58; O 1.95 -1.86 -0.75; O -0.90 -1.32 2.33; O 0.85 2.69 -0.58; Zn -0.62 2.75 0.66; O -0.10 1.94 2.31; O -2.97 -0.40 0.66; O -2.28 2.07 -0.19; O -0.72 -2.99 -0.67; Zn -1.36 0.27 -2.86; Zn 1.85 1.74 2.15; In -2.64 -2.10 -0.50; In 0.72 -2.47 -2.36", "H's_wavenumbers_cm⁻¹": [1550, 754, 580], "highest_filled_Kohn–Sham_level_with_over_8%_on_H,_where_near_or_over_the_valence_edge_eV": {"HSE06": -2.42, "DD-PBE0": -3.41, "HISS": -3.22, "HSE06, relaxed": -2.48}, "formation_energy_eV": {"r²SCAN": 0.71, "HSE06": 0.52, "DD-PBE0": 0.05, "HISS": 0.0, "HSE06, relaxed": 0.49}, "of_which_the_images'_correction_in_r²SCAN_eV": 0.12, "to_add_for_a_free_energy_eV": {"for its H, against 0.05 bar of H₂": {"100 °C": 0.29, "250 °C": 0.41}}}, {"charge": "−1", "searched_as": "a hydroxyl beside two trapped electrons", "starting_structures": "102, of which 51 gave electrons to the conduction band, 7 trapped their charge elsewhere in the film and 11 went to another place or bonding", "hydrogen_is": "a hydroxyl", "hydrogen": [{"nearest_O_Å": 0.971, "next_O_Å": 2.26, "between_those_O_Å": 3.11, "nearest_O's_metals": "In at 2.14 Å (5 O), In at 2.30 Å (5 O), In at 2.44 Å (4 O)", "Bader_charge_e": 0.58}], "trapped_electrons": {"of_the_highest_filled_level": "Zn with 3 O has 19% (and gains 0.46 e), In with 4 O has 18% (and gains 0.56 e)", "closest_of_those_metals": "Zn–In at 2.59 Å, against 3.36 in the perfect film"}, "from_the_chosen_site_Å": 3.31, "film's_change": {"furthest_move": "O by 1.56 Å", "move_over_0.5_Å": "5 O, 1 In and 1 Zn", "bonds_broken": "4 In–O and 1 Zn–O", "bonds_made": "3 In–O and 1 Zn–O"}, "atoms_within_3.5_Å_xyz": "H 0.00 0.00 0.00; O 0.32 -0.56 -0.73; O 0.58 1.53 1.56; O -0.18 -1.86 1.60; O -2.36 -0.70 0.07; O -1.61 1.73 -0.78; Zn 0.05 2.57 0.03; In 1.27 -2.28 0.11; In -1.49 -1.82 -1.38; In 2.04 0.51 -2.08; Si -2.84 0.86 -0.09; In 0.40 0.06 3.04; O 1.43 2.51 -1.28; O 3.17 0.42 -0.18; Zn 2.56 1.43 1.50", "H's_wavenumbers_cm⁻¹": [3642, 801, 754], "trapped_electrons'_Kohn–Sham_level_eV": {"r²SCAN": -0.33, "HSE06": -0.89, "DD-PBE0": -1.77, "HISS": -1.36, "HSE06, relaxed": -1.04}, "formation_energy_eV": {"r²SCAN": 0.63, "HSE06": 0.34, "DD-PBE0": -0.1, "HISS": -0.04, "HSE06, relaxed": 0.28}, "of_which_the_images'_correction_in_r²SCAN_eV": 0.1, "relaxed_at_+1,_in_r²SCAN_at_the_lower_cutoff": {"over_the_form_given_at_+1_eV": 0.17, "film's_furthest_atom_from_its_first_place_Å": 0.73}}], "level_(+1/−1)_from_the_conduction_edge_eV": {"r²SCAN": 0.58, "HSE06": 0.34, "DD-PBE0": -0.09, "HISS": -0.01, "HSE06, relaxed": 0.28}, "that_level_with_each_form_at_−1_eV": {"searched as H⁻ on metal": {"r²SCAN": 0.62, "HSE06": 0.43, "DD-PBE0": -0.02, "HISS": 0.01, "HSE06, relaxed": 0.39}, "searched as a hydroxyl beside two trapped electrons": {"r²SCAN": 0.58, "HSE06": 0.34, "DD-PBE0": -0.09, "HISS": -0.01, "HSE06, relaxed": 0.28}}, "stable_charge_at_the_conduction_edge,_before_any_hop": {"r²SCAN": "+1", "HSE06": "+1", "DD-PBE0": "−1", "HISS": "−1", "HSE06, relaxed": "+1"}, "those_methods_agree_on_it": false, "note_on_the_runs": "A run of rough relaxations has up to four, with the time of all and the steps of the longest.", "run_times": ["rough r²SCAN relaxations of a search, in our DFT code, 59 runs (145 to 146 atoms): 35 to 1,553 s each on 4 vCPUs (AMD EPYC, Intel Xeon).", "relaxations with a learned potential, and not DFT, 2 runs (146 atoms): 5 to 8 s each on one shared H100.", "r²SCAN relaxation and single point, in our DFT code, 4 runs (145 to 146 atoms): 193 to 318 s each on 8 vCPUs (AMD EPYC, Intel Xeon).", "single points in HSE06, DD-PBE0, HISS, with the search for lower states, in our DFT code, 3 runs (145 to 146 atoms): 34 to 54 s each on one H100.", "HSE06 relaxation and single point, in our DFT code (146 atoms): 291 s on 16 vCPUs (AMD EPYC).", "r²SCAN force constants by finite differences, in our DFT code, 3 runs (146 atoms): 352 to 522 s each on 8 vCPUs (AMD EPYC, Intel Xeon).", "single points in HSE06, DD-PBE0, HISS, with the search for lower states, in our DFT code (146 atoms): 423 s on 16 vCPUs (AMD EPYC).", "HSE06 relaxation and single point, in our DFT code, 3 runs (145 to 146 atoms): 22 to 23 s each on one H100.", "the molecule H₂ in each method, in our DFT code (2 atoms): 59 s on one H200.", "single points in r²SCAN, HSE06, DD-PBE0, HISS, with the search for lower states, in our DFT code (145 atoms): 102 s on one H100.", "single points in HSE06, with the search for lower states, in our DFT code (145 atoms): 30 s on one H100."]}